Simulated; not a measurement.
{"series": "Core levels after adsorption of the compounds MH3 on fluorinated monoclinic HfO₂(-111), with 18.3 F per nm²", "what_changes": "the central atom M", "about": "These values are gathered from the members' own records, and the series may have further members that aren't given here. A pair of members is compared in the methods that have both. The methods disagree on it if two put it in opposite orders, each by more than any stated margin, and it's otherwise too close to tell if one is within that margin. Signs are counted likewise. A percentage is null where the mean size is within the margin. Agreement between methods doesn't show that they're right.", "quantities": [{"quantity": "shift of the named atom's line from the free molecule's, in eV", "methods_and_checks": ["Plane-wave PAW DFT in VASP 6.6.1, as the difference of total energies with and without a core hole, corrected on a surface for the hole's periodic images. Each functional takes the same structure, which r²SCAN+rVV10 in our DFT code relaxed, mostly from a learned potential's proposal. Each element's binding energies are tied to one measured line, so the functionals' agreement on their size shows little, and it's their changes between members that test them. The runs have a frozen core, and on our test molecules r²SCAN's 2p shifts of Al, Si, P and S were on average 6 to 7% larger than all-electron PySCF's, by up to 0.6 eV, and some metals' were off by as large a share or more. A small shift whose initial- and final-state parts nearly cancel can be off by a larger one. A member with unlike atoms of an element gives the sort that its note names. Unless the quantity names an element, that atom can be of another element from one member to the next, as the one that binds comes first. Outside metals each face has its own zero, its vacuum level, so a change of binding energy between faces includes that of their potentials, and spectra wouldn't show it as it stands. Members can differ in their site and coverage, and their own records have the known errors."], "members": [{"member": "PH3", "note": "2p3/2 of P in PH3, bonded to 3 H, and to Hf of the surface; counted from free PH3's P bonded to 3 H; its sort is unchecked against measurements", "r²SCAN": 0.44, "HSE06": 0.51, "PBEsol": 0.35}, {"member": "AsH3", "note": "3d5/2 of As in AsH3, bonded to 3 H, and to Hf of the surface; counted from free AsH3's As bonded to 3 H; its sort is unchecked against measurements", "r²SCAN": 0.24, "HSE06": 0.31, "PBEsol": 0.17}], "agreement": {"margin": 0.1, "all methods": {"on_each_member's_sign": {"agree": 2, "disagree": 0}, "on_each_pair's_order": {"agree": 1, "disagree": 0}}, "HSE06 against r²SCAN": {"on_each_member's_sign": {"agree": 2, "disagree": 0}, "on_each_pair's_order": {"agree": 1, "disagree": 0}, "mean_difference": 0.07, "mean_absolute_difference_as_percent_of_the_mean_size": 20.6, "mean_absolute_difference_in_changes_between_members_as_percent_of_their_mean_size": 0.0}, "PBEsol against r²SCAN": {"on_each_member's_sign": {"agree": 2, "disagree": 0}, "on_each_pair's_order": {"agree": 1, "disagree": 0}, "mean_difference": -0.08, "mean_absolute_difference_as_percent_of_the_mean_size": 23.5, "mean_absolute_difference_in_changes_between_members_as_percent_of_their_mean_size": 10.0}}}, {"quantity": "shift from the substrate's own line, of a surface atom that the species has changed, in eV", "methods_and_checks": ["Plane-wave PAW DFT in VASP 6.6.1, as the difference of total energies with and without a core hole, corrected on a surface for the hole's periodic images. Each functional takes the same structure, which r²SCAN+rVV10 in our DFT code relaxed, mostly from a learned potential's proposal. Each element's binding energies are tied to one measured line, so the functionals' agreement on their size shows little, and it's their changes between members that test them. The runs have a frozen core, and on our test molecules r²SCAN's 2p shifts of Al, Si, P and S were on average 6 to 7% larger than all-electron PySCF's, by up to 0.6 eV, and some metals' were off by as large a share or more. A small shift whose initial- and final-state parts nearly cancel can be off by a larger one. A member with unlike atoms of an element gives the sort that its note names. Unless the quantity names an element, that atom can be of another element from one member to the next, as the one that binds comes first. Outside metals each face has its own zero, its vacuum level, so a change of binding energy between faces includes that of their potentials, and spectra wouldn't show it as it stands. Members can differ in their site and coverage, and their own records have the known errors."], "members": [{"member": "PH3", "note": "4f7/2 of surface Hf bonded to 3 O and 4 F, and to P of the species; its sort is unchecked against measurements", "r²SCAN": 0.9, "HSE06": 0.91, "PBEsol": 0.87}, {"member": "AsH3", "note": "4f7/2 of surface Hf bonded to 3 O and 4 F, and to As of the species; its sort is unchecked against measurements", "r²SCAN": 0.89, "HSE06": 0.9, "PBEsol": 0.86}], "agreement": {"margin": 0.1, "all methods": {"on_each_member's_sign": {"agree": 2, "disagree": 0}, "on_each_pair's_order": {"agree": 0, "disagree": 0, "too_close_to_tell": 1}}, "HSE06 against r²SCAN": {"on_each_member's_sign": {"agree": 2, "disagree": 0}, "on_each_pair's_order": {"agree": 0, "disagree": 0, "too_close_to_tell": 1}, "mean_difference": 0.01, "mean_absolute_difference_as_percent_of_the_mean_size": 1.1, "mean_absolute_difference_in_changes_between_members_as_percent_of_their_mean_size": null}, "PBEsol against r²SCAN": {"on_each_member's_sign": {"agree": 2, "disagree": 0}, "on_each_pair's_order": {"agree": 0, "disagree": 0, "too_close_to_tell": 1}, "mean_difference": -0.03, "mean_absolute_difference_as_percent_of_the_mean_size": 3.4, "mean_absolute_difference_in_changes_between_members_as_percent_of_their_mean_size": null}}}]}